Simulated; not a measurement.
{"formula": "Zn3BeS4", "space_group": "I-42m", "property": "point defect", "of": {"defect": "interstitial Zn"}, "method": {"name": "HSE06 supercell at one k-point, with the atoms held where r²SCAN left them after a search in PBEsol, and corrected for its size", "program": "VASP 6.6.1, with our DFT code for the band gap and the permittivities, and pydefect 0.10.1 for the correction", "known_error": "This sort of defect wasn't checked systematically, but donors' levels deeper than 0.1 eV were 0.3 eV from measured ones on average, and anion vacancies' 0.5 eV."}, "notes": ["Charges from +2 to −4 were calculated, in a supercell of 48 atoms whose images lie 9.8 Å apart. There, at one mean-value k-point, away from Γ, VASP relaxed 15 defect structures with PBEsol, and then, with r²SCAN, the best at each charge that the defect held. A relaxation stops, often at its first step in the second functional, once it is predicted to gain under 4 meV more in the first or 8 meV in the second, and that gain is counted. One that runs out of steps may have up to 50 meV left. The size correction (after Kumagai and Oba) uses a static permittivity of 8.2 to 8.3 by axis.", "Only its likeliest places were calculated, so a lower one may have been missed. Only the nearest neighbours are listed, so longer bonds may be left out.", "The remaining notes are on the crystal's structure and ground state.", "The gap in r²SCAN is typically 20 to 30% too narrow, by our tests."], "caution": "Some of these results are doubtful; see the notes after them.", "values": {"host_band_gap_eV": 4.0, "stable_charges": [2, 0, -2], "further_charges_may_be_stable": true, "transition_levels": [{"charges": "+2/0", "above_valence_band_eV": 2.7, "below_conduction_band_eV": 1.3}, {"charges": "0/-2", "above_valence_band_eV": 3.56, "below_conduction_band_eV": 0.44}]}, "structure": {"cell": {"a": 5.262, "c": 10.485}, "sites": [["Zn", "2a", 0, 0, 0], ["Zn", "4d", 0, 0.5, 0.25], ["Be", "2b", 0, 0, 0.5], ["S", "8i", 0.2329, 0.2329, 0.382]], "relaxed_in": "r²SCAN", "starting_structure": "a calculated one from the Alexandria database"}, "ground_state": {"method": "r²SCAN", "program": "our DFT code", "energy_above_hull_meV_per_atom": 12, "magnetic_order": "none"}, "notes_on_the_results": {"notes": ["VASP then ran HSE06 on five of the defect's structures and on the perfect cell, with the atoms held. Those are the states that were stable in r²SCAN or might become so, and the hybrid hasn't tested any other charge. The valence-band top is the perfect cell's highest level, moved by r²SCAN's step from its k-point to the true top, and the gap of 4.0 eV is HSE06's by our DFT code.", "As the Fermi level rises through the gap, the defect's charge goes from +2 to 0, then −2. (+2/0) lies 2.70 eV above the valence-band top and 1.30 eV below the conduction-band bottom. It takes more than one electron at once, but there the charge +1 lies 0.00 eV higher, so near that a negative U isn't shown. (0/−2) lies 3.56 eV above the valence-band top and 0.44 eV below the conduction-band bottom. It takes more than one electron at once, but there the charge −1 lies 0.01 eV higher, so near that a negative U isn't shown.", "Counting from the valence-band top, the study from r²SCAN's energies, in the same gap, has (+2/+1) at 2.64 eV; (+1/0) at 2.66 eV; (0/−2) at 3.48 eV.", "At a charge of +2, it has 4 S at 2.28 Å and 2 Be at 2.75 Å. At a charge of 0, it has 5 Zn at 2.37 to 2.69 Å and 4 S at 2.42 to 2.70 Å. At a charge of −2, it has 2 S at 2.27 to 2.31 Å and 3 Zn at 2.38 to 2.77 Å, and 2 Zn atoms have moved 1.0 to 1.4 Å off their sites.", "HSE06 often makes so wide a gap too narrow, by a few tenths of an eV or, in the widest, by over 2 eV, so levels may lie further from one edge or both than is given, and one just inside the true gap may be missed."]}, "run_times": {"this_property": ["Our DFT code, r²SCAN single point (8 atoms, 75 k-points): 5 s on 4 vCPUs (AMD EPYC).", "Our DFT code, HSE06 single point with band energies (8 atoms, 32 k-points, bands at 1 k-point): 16 s on 16 vCPUs (AMD EPYC).", "Our DFT code, r²SCAN single point with band energies (8 atoms, 147 k-points, bands at 4 k-points): 6 s on 4 vCPUs (AMD EPYC).", "Our DFT code, r²SCAN DFPT Γ-point phonons, permittivity and Born charges with their ground state (8 atoms, 75 k-points, further k-points of its own for the field's response): 39 s on 4 vCPUs (AMD EPYC).", "pydefect, finite-size charge corrections, 23 runs: 1 to 3 s each on 4 vCPUs (AMD EPYC), summing to 60 s.", "Its runs, timed or not, include those on the perfect crystal, and the semilocal search for the defect's structures."]}}